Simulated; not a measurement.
{"formula": "AuGa2Cl8", "space_group": "C2/m", "property": "effective masses", "method": {"name": "r²SCAN+rVV10 without spin–orbit coupling or phonons, as the bare bands' conductivity masses, averaged over each edge's carriers at 300 K", "program": "The DFT code and BoltzTraP2 26.3.1"}, "notes": ["A carrier's mass is the harmonic mean over directions.", "The distance to the next band is the least at one k-point, among the states within 0.1 eV of the edge.", "The masses are averaged over magnetic domains.", "Spin–orbit coupling on its heavy atoms can change the masses markedly.", "The moments are held in their order, which a real crystal may have lost at 300 K. Another order, even of nearly the same energy, can halve or double a heavy mass.", "Values are capped at 50 mₑ. A heavier mass is only rough, and the interpolation's noise can make it far too light.", "The remaining notes are on the crystal's structure and ground state.", "Without a U, the gap in r²SCAN+rVV10 of a compound with moments on an open d shell can be several times too narrow.", "r²SCAN+rVV10 can choose the wrong magnetic order, or give one to a crystal that really has none."], "caution": "Some of these results are doubtful; see the notes after them.", "values": {"electron_mass_mₑ": "over 50", "electron_masses_by_direction_mₑ": {"at 13° from [101]": 28, "along b": "over 50", "at 18° from [10−1]": "over 50"}, "electron_density_of_states_mass_mₑ": 17, "effective_density_of_conduction_states_at_300_K_per_cm3": 1.8e+21, "distance_to_the_next_conduction_band_of_its_spin_eV": 2.46, "hole_mass_mₑ": 31, "hole_masses_by_direction_mₑ": {"at 12° from [101]": 13, "along b": "over 50", "at 19° from [10−1]": "over 50"}, "hole_density_of_states_mass_mₑ": 13, "effective_density_of_valence_states_at_300_K_per_cm3": 1.1e+21, "distance_to_the_next_valence_band_of_its_spin_eV": 0.96}, "structure": {"cell": {"a": 11.954, "b": 7.256, "c": 6.791, "beta": 91.21}, "sites": [["Au", "2a", 0, 0, 0], ["Ga", "4i", 0.2137, 0, 0.3268], ["Cl", "4i", 0.1606, 0, 0.6271], ["Cl", "4i", 0.3894, 0, 0.2916], ["Cl", "8j", 0.1239, 0.2272, 0.1585]], "relaxed_in": "r²SCAN+rVV10", "starting_structure": "a calculated one, made by putting other elements into a structure from the Materials Project or the Crystallography Open Database and relaxing it with the learned potential PET-OMat"}, "ground_state": {"method": "r²SCAN+rVV10", "program": "dft", "energy_above_hull_meV_per_atom": 14, "magnetic_order": "antiferromagnetic"}, "notes_on_the_results": {"notes": ["Electrons: 28.2 mₑ at 13° from [101], 88 along b and 340 at 18° from [10−1], with a harmonic mean of 60. Their density-of-states mass, with all bands and valleys, is 17.0 mₑ. At the edge's own wavevector, the next band of its spin lies 3.07 eV higher. Among the states within 0.1 eV of the edge, that vertical distance falls to about 2.46 eV.", "Holes: 12.6 mₑ at 12° from [101], 76 along b and 190 at 19° from [10−1], with a harmonic mean of 30.8. Their density-of-states mass, with all bands and valleys, is 12.6 mₑ. At the edge's own wavevector, the next band of its spin lies 0.99 eV lower. Among the states within 0.1 eV of the edge, that vertical distance falls to about 0.96 eV.", "The gap of these bands, 0.85 eV, is well under HSE06's, 1.81, so their edges may be other states than the real ones, or have other shapes.", "The magnetic cell is twice as large as the crystal's primitive cell. That folds the bands, so the next band can be the same one, brought from another wavevector.", "The remaining notes are on the crystal's structure and ground state.", "The crystal's relaxation moved far from the starting structure."], "on_the_method": {"known_error": "We have no test on magnets or on crystals of molecules or on bands as narrow as its electrons' and holes', whose masses depend strongly on the functional, and whose real carriers often hop as small polarons."}}, "run_times": {"this_property": ["r²SCAN+rVV10 single point with band energies, 4 runs (22 atoms, 72 k-points, spin-polarised): from 56 s (bands at 69 k-points) to 2.9 min (bands at 320 k-points) on 16 vCPUs (Intel Xeon), summing to 7.1 min.", "BoltzTraP2, band interpolation and Boltzmann transport (22 atoms, 4 bands, 84 irreducible k-points): 3 s on 4 vCPUs (AMD EPYC).", "Together these used 1.9 vCPU-hours."]}}